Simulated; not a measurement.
{"formula": "BaY2Te4", "space_group": "Cmcm", "property": "spin–orbit splittings at the band edges", "method": {"name": "r²SCAN with spin–orbit coupling", "program": "dft", "known_error": "In our tests on 11 semiconductors with no atom heavier than tellurium, r²SCAN's split-off energies were typically 5% under the measured ones (in Carrier and Wei, arXiv:cond-mat/0403409), while its gaps are usually too narrow, and its spin splittings have had only one test against measurement (Sakano et al., arXiv:1205.3005)."}, "notes": ["The bands, and so the gap, were made self-consistent with spin–orbit coupling, with no atom moved.", "The crystal has an inversion, which with time reversal keeps every level twofold, so no band's spins are split.", "Coordinates of k are in the reciprocal axes of the conventional cell.", "The remaining notes are on the crystal's structure and ground state.", "Without spin–orbit coupling, a narrow gap in r²SCAN+rVV10 of a compound of Sb, Te, Hg or Tl can be too wide as well as too narrow.", "With spin–orbit coupling a gap in r²SCAN+rVV10 is usually too narrow, so it needn't be nearer the real one than the gap without."], "structure": {"cell": {"a": 4.476, "b": 14.545, "c": 15.217}, "sites": [["Ba", "4c", 0, 0.1104, 0.25], ["Y", "8f", 0, 0.3651, 0.0657], ["Te", "4a", 0, 0, 0], ["Te", "4c", 0, 0.4349, 0.25], ["Te", "8f", 0, 0.2694, 0.6141]], "relaxed_in": "r²SCAN+rVV10", "starting_structure": "a calculated one from the Alexandria database"}, "values": {"r²SCAN_gap_without_the_coupling_eV": 0.78, "r²SCAN_gap_with_the_coupling_eV": 0.54, "valence_top_at": "Γ", "conduction_bottom_at": "zone-boundary point k = (0, 1, 0)", "valence_spin_splitting_meV": 0, "valence_spin_splitting_coefficient_α_eV_Å": 0, "conduction_spin_splitting_meV": 0, "conduction_spin_splitting_coefficient_α_eV_Å": 0}, "ground_state": {"method": "r²SCAN+rVV10", "program": "dft", "energy_above_hull_meV_per_atom": 28, "magnetic_order": "none"}, "notes_on_the_results": {"notes": ["Without the coupling, the valence edge at Γ has three levels within 161 meV. With it, the second pair of levels there lies 76 meV lower than the first, and the third 568 meV lower. The closest fit to one threefold level has a split-off energy of 515 meV. That doesn't count as a value, since without the coupling another level lies 463 meV lower, and the coupling here may be strong enough to mingle the two.", "Without the coupling, the conduction edge isn't a threefold level that lies clear of the other bands, so it gets no split-off energy.", "The remaining notes are on the crystal's structure and ground state.", "The crystal lies 28 meV per atom above another structure of this formula, a measured one (COD 1521658) in space group Pnma."]}, "run_times": {"this_property": ["r²SCAN single point, 2 runs (14 atoms): 13 s (24 k-points) and 20 s (80 k-points) on 4 vCPUs (Intel Xeon).", "r²SCAN single point with band energies, 2 runs (14 atoms, 48 k-points): 9 s (bands at 23 k-points) and 23 s (bands at 70 k-points) on 16 vCPUs (Intel Xeon).", "r²SCAN single point with band energies, 2 runs (14 atoms, 48 k-points): 14 s (bands at 6 k-points) and 21 s (bands at 16 k-points) on 4 vCPUs (Intel Xeon).", "r²SCAN+SOC single point with band energies (14 atoms, 40 k-points, with a search for the band edges over many further k-points): 30 s on 16 vCPUs (Intel Xeon).", "Together these used 21 vCPU-minutes."]}}